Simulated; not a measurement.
{"formula": "ScNbFe2", "space_group": "P4/mmm", "property": "magnetocrystalline anisotropy and orbital moments", "method": {"name": "r²SCAN with spin–orbit coupling, in the projected form, by second variation, summed by tetrahedra", "program": "dft", "known_error": "On 20 ferromagnetic metals in our tests, given their measured structures and orders, it had the measured easy direction for 16 and the anisotropy constant within a factor of two for 10, but another order can reverse its sign. r²SCAN has no unique form for spins that can tilt. On 60 random magnets with small cells, in the DFT code but with smearing, older PAW data and coarser k-meshes, the spin–orbit part in its multicollinear form, which we trust less, differed from the projected form's by a median of 21%, and had the other sign for 6. In the projected form, second variation came within 10% of self-consistent runs for 56 of the 58 of those that had both."}, "notes": ["In the calculated order, spins are opposed in all of the Fe–Fe pairs at 2.83 Å and in none at 3.10 Å. The real crystal's pattern can be another.", "The anisotropy is for 0 K, and includes the dipolar energy. We haven't tested the orbital moments against measurements.", "The remaining notes are on the crystal's structure and ground state.", "r²SCAN puts the magnetic metals Cr, Fe and Co too low in energy beside many of their compounds, so one that has been made can seem unstable, most of all where that element is among its competing phases.", "r²SCAN can give a metal moments that are too large, or that the real one lacks, and can choose the wrong order."], "values": {"anisotropy_constant_MJ_per_m3": 0.41, "anisotropy_energy_meV_per_magnetic_atom": 0.075, "easy_axis": "c", "direction_is_clear_of_the_k_point_error": true, "orbital_moments_μB": {"spins along c": {"Fe": 0.023}, "spins along a": {"Fe": 0.023}}}, "structure": {"cell": {"a": 3.098, "c": 6.208}, "sites": [["Sc", "1a", 0, 0, 0], ["Nb", "1b", 0, 0, 0.5], ["Fe", "2h", 0.5, 0.5, 0.2717]], "relaxed_in": "r²SCAN", "starting_structure": "a calculated one from the Alexandria database"}, "ground_state": {"method": "r²SCAN", "program": "dft", "energy_above_hull_meV_per_atom": 160, "magnetic_order": "antiferromagnetic"}, "notes_on_the_results": {"notes": ["Spin–orbit coupling is added to the collinear state by second variation. In r²SCAN the spin moments within atomic spheres are Fe ±1.37 μB.", "The easy axis is c. Spins at right angles to it, along a, cost 0.075 meV per magnetic atom more, so K = 0.41 MJ/m³, to within about 0.04 from the k-points and how they are summed.", "In meV per magnetic atom, the energy along a less that along c is made of +0.087 from spin–orbit coupling in second variation with smearing, +0.004 from removing the smearing and −0.016 from the dipolar fields between the atoms (without a sample's shape). Half the change in each element's spin–orbit energy is Sc −0.003, Nb +0.071, Fe +0.017. That splits what two elements cause together equally between them, and would add up to the first part if second order were exact.", "Orbital moments are means over a site's atoms, projected on orthogonalised (Löwdin) atomic orbitals, in second variation, and positive where parallel to the atom's spin.", "The dipolar part is summed over the spin density of the run without spin–orbit coupling. It leaves out each atom's field on itself, taking an atom to be all the points that lie nearest to it. With touching spheres as the atoms, it would be −0.013 meV per magnetic atom, in place of −0.016.", "In its projected form, r²SCAN sees the spin density only along the direction that is being tested, so a tilt of the spins away from that direction has no exchange field.", "The finest k-mesh has 15,552 points. The directions' energies are summed on it by tetrahedra, which have no smearing but converge more slowly with the k-mesh. The density, the spin and orbital moments and the elements' shares have a Gaussian smearing of 0.1 eV. The PAW data and the cutoff, of 561 eV, are the defaults of the DFT code."]}, "run_times": {"this_property": ["r²SCAN single point (4 atoms, 576 k-points, spin-polarised): 14 s on 4 vCPUs (Intel Xeon).", "NumPy and SciPy, dipolar sum over the spin density: 1 s on 4 vCPUs (Intel Xeon).", "r²SCAN single point with force-theorem magnetic anisotropy, continued from the converged state, 2 runs (4 atoms, 576 k-points, spin-polarised): 1.7 min (4,608-point k-mesh for the non-self-consistent bands) and 4.4 min (15,552-point k-mesh for the non-self-consistent bands) on 4 vCPUs (Intel Xeon).", "Together these used 25 vCPU-minutes."]}}